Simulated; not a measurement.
{"formula": "SrPd2SiP", "space_group": "I4mm", "property": "plasma frequency and Fermi velocity", "method": {"name": "r²SCAN", "program": "The DFT code and BoltzTraP2 26.3.1", "known_error": "In our tests on 28 metals, its plasma frequencies missed the measured ones by 13% in the median and were mostly too high, most of all in the magnets Fe and FeSn, at 1.7 and 2.6 times the measured."}, "notes": ["BoltzTraP2 interpolated the bands from 210 irreducible k-points. The sums over the Fermi surface are at 300 K, without spin–orbit coupling. The plasma frequency is Drude's, unscreened. All electrons are taken to have one mean free path λ, which isn't calculated. Correlations that make electrons heavier are left out."], "structure": {"cell": {"a": 4.253, "c": 9.927}, "sites": [["Sr", "2a", 0, 0, 0], ["Pd", "4b", 0, 0.5, 0.2487], ["Si", "2a", 0, 0, 0.3752], ["P", "2a", 0, 0, 0.6081]], "relaxed_in": "r²SCAN", "starting_structure": "a calculated one from the Open Quantum Materials Database"}, "values": {"plasma_frequency_eV": 4.44, "rms_fermi_velocity_1e5_m_per_s": 5.8, "resistivity_times_mean_free_path_1e-16_ohm_m2": 14.7, "lowest_plasma_frequency_eV": 3.94, "highest_plasma_frequency_eV": 5.3, "resistivity_times_mean_free_path_along_best_axis_1e-16_ohm_m2": 10.9, "resistivity_times_mean_free_path_along_worst_axis_1e-16_ohm_m2": 17.8}, "ground_state": {"method": "r²SCAN", "program": "dft", "energy_above_hull_meV_per_atom": 63, "magnetic_order": "none"}, "notes_on_the_results": {"notes": ["The plasma frequency is 3.94 eV in the ab plane and 5.30 along c, with a root mean square of 4.44. On their own k-mesh, these sums have 0.40 states per eV and atom at the Fermi level.", "The resistivity times λ is 17.8 × 10⁻¹⁶ Ω m² in the ab plane and 10.9 along c, with a harmonic mean of 14.7."]}, "run_times": {"this_property": ["r²SCAN single point with band energies, 3 runs (5 atoms, 512 k-points): from 14 s (bands at 89 k-points) to 20 s (bands at 210 k-points) on 4 vCPUs (AMD EPYC), summing to 53 s.", "BoltzTraP2, band interpolation and Boltzmann transport, 2 runs (5 atoms, 3 bands): 6 s (89 irreducible k-points) and 6 s (210 irreducible k-points) on 4 vCPUs (AMD EPYC).", "Together these used 4.3 vCPU-minutes."]}}